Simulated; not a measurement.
{"series": "Metals through monolayer 1H-MoS₂ with no defect, at 4% biaxial tension", "what_changes": "the metal", "about": "These values are gathered from the members' own records, and the series may have further members that aren't given here. A pair of members is compared in the methods that have both. The methods disagree on it if two put it in opposite orders, each by more than any stated margin, and it's otherwise too close to tell if one is within that margin. Signs are counted likewise. A percentage is null where the mean size is within the margin. Agreement between methods doesn't show that they're right.", "quantities": [{"quantity": "the barrier for one neutral atom to pass through, from where it lands on the upper face (0 where it falls into the opening; a low one can hide a deep trap, as it leaves out the energy to get away), in eV", "methods_and_checks": ["Plane-wave PAW DFT in our DFT code, on a neutral, free-standing sheet. r²SCAN+rVV10 (in TaS₂ and NbS₂, rev-vdW-DF2) relaxed the minima and paths, which the learned potential PET-MAD-S 1.6 proposed, and the other functionals are single points at its structures. The barriers are unchecked, as we found no measured one for a metal's passage through a known opening. Against related measurements, mostly on supported sheets or bulk crystals, r²SCAN+rVV10 missed two of our marks. Taking a top under the free atom's energy plus 0.3 eV as passable, it gave 4 of 5 reported outcomes (3 of them inferred with DFT's help), but not the only one that was blocked, Au at bilayer silica. For K on graphene it gave a binding 46% (0.46 eV) stronger, and a height just over 7% lower, than those on graphite, against marks of 25% and 7%. It met our marks on 6 bond lengths in graphene's holes (1.2% off on average; 4 are EXAFS fits of N-doped carbon powders) and on adatoms' sites and magnetism (5 of 6 right, but not Co's site). The search can miss a lower path or minimum. A second one, with other random starts and twice the effort, moved 5 of 58 random cases' barriers by over 0.1 eV: one down by 0.4 eV (53%), and four up by 8 to 14%. Another learned potential led DFT to a barrier over 0.1 eV lower in 2 of 27 (by 4 to 5%), and to such a deeper minimum in 1 of 28 (by 7% of its binding). Cells about twice as large moved 10 barriers by 0.05 eV on average (1.5% of their mean, but 45% of the smallest), and their binding energies by up to 7%, though the cases that depend most on the k-mesh weren't among them. In 4 cases VASP, on the same structures, differed by up to 0.02 eV in the barrier (at most 8%) and up to 0.13 eV in the binding energy (29% of that one)."], "members": [{"member": "Li", "note": "In r²SCAN+rVV10 the cell's moment is 1 μB at the upper landing and 3 at the top, so the barrier assumes that the spin changes freely on the way.", "r²SCAN+rVV10": 3.43, "HSE06+rVV10": 3.07, "rev-vdW-DF2": 3.64, "RPBE": 3.54}, {"member": "Na", "r²SCAN+rVV10": 5.62, "HSE06+rVV10": 5.15, "rev-vdW-DF2": 5.58, "RPBE": 5.74}, {"member": "Al", "r²SCAN+rVV10": 2.02, "HSE06+rVV10": 1.68, "rev-vdW-DF2": 2.4, "RPBE": 2.38}, {"member": "Ti", "note": "In r²SCAN+rVV10 the cell's moment is 4 μB at the upper landing and 2 at the top, so the barrier assumes that the spin changes freely on the way. The finer k-mesh moved r²SCAN+rVV10's barrier from 1.06 to 0.89 eV, so it probably depends on the cell's size too. On that mesh the guest leaves a band partly filled, which at this coverage costs an energy that a lone atom wouldn't pay.", "r²SCAN+rVV10": 0.89, "HSE06+rVV10": 0.76, "rev-vdW-DF2": 0.59, "RPBE": 0.85}, {"member": "Cr", "note": "In r²SCAN+rVV10 the cell's moment is 4 μB at the upper landing and 2 at the top, so the barrier assumes that the spin changes freely on the way.", "r²SCAN+rVV10": 1.77, "HSE06+rVV10": 1.95, "rev-vdW-DF2": 1.35, "RPBE": 1.57}, {"member": "Ni", "r²SCAN+rVV10": 2.02, "HSE06+rVV10": 1.84, "rev-vdW-DF2": 2.04, "RPBE": 2.31}, {"member": "Cu", "r²SCAN+rVV10": 2.6, "HSE06+rVV10": 2.61, "rev-vdW-DF2": 2.67, "RPBE": 2.91}, {"member": "Mo", "note": "A trap lies on the path, out of which the atom has to climb about 1.8 eV in r²SCAN+rVV10, more than the barrier from above. A negative barrier means that those single points put the top's structure under the landing's, so that they show no barrier at that structure. In r²SCAN+rVV10 the cell's moment is 4 μB at the upper landing and 0 at the top, so the barrier assumes that the spin changes freely on the way. The finer k-mesh moved r²SCAN+rVV10's barrier from 0.31 to 0.25 eV, so it probably depends on the cell's size too. On that mesh the guest leaves a band partly filled, which at this coverage costs an energy that a lone atom wouldn't pay.", "r²SCAN+rVV10": 0.25, "HSE06+rVV10": 0.1, "rev-vdW-DF2": -0.3, "RPBE": 0.12}, {"member": "Ru", "note": "In r²SCAN+rVV10 the cell's moment is 2 μB at the upper landing and 0 at the top, so the barrier assumes that the spin changes freely on the way.", "r²SCAN+rVV10": 1.17, "HSE06+rVV10": 0.95, "rev-vdW-DF2": 0.95, "RPBE": 1.34}, {"member": "Rh", "r²SCAN+rVV10": 1.93, "HSE06+rVV10": 1.58, "rev-vdW-DF2": 1.95, "RPBE": 2.29}, {"member": "Pd", "note": "In r²SCAN+rVV10 the cell's moment is 0 μB at the upper landing and 2 at the top, so the barrier assumes that the spin changes freely on the way.", "r²SCAN+rVV10": 3.12, "HSE06+rVV10": 2.91, "rev-vdW-DF2": 3.2, "RPBE": 3.46}, {"member": "Ag", "r²SCAN+rVV10": 3.44, "HSE06+rVV10": 3.12, "rev-vdW-DF2": 3.42, "RPBE": 3.89}, {"member": "In", "r²SCAN+rVV10": 4.56, "HSE06+rVV10": 4.11, "rev-vdW-DF2": 4.66, "RPBE": 4.9}, {"member": "Ta", "note": "A trap lies on the path, out of which the atom has to climb about 2.7 eV in r²SCAN+rVV10, more than the barrier from above. The highest hop stays outside the sheet, on one face, so the crossing itself is easier than the barrier. In r²SCAN+rVV10 the cell's moment is 1 μB at the upper landing and 5 at the top, so the barrier assumes that the spin changes freely on the way.", "r²SCAN+rVV10": 0.92, "HSE06+rVV10": 0.77, "rev-vdW-DF2": 1.18, "RPBE": 1.03}, {"member": "W", "r²SCAN+rVV10": 1.89, "HSE06+rVV10": 2.03, "rev-vdW-DF2": 1.7, "RPBE": 1.64}, {"member": "Ir", "note": "A trap lies on the path, out of which the atom has to climb about 1.3 eV in r²SCAN+rVV10, more than the barrier from above.", "r²SCAN+rVV10": 0.92, "HSE06+rVV10": 0.76, "rev-vdW-DF2": 1.0, "RPBE": 1.2}, {"member": "Pt", "note": "In r²SCAN+rVV10 the cell's moment is 0 μB at the upper landing and 2 at the top, so the barrier assumes that the spin changes freely on the way.", "r²SCAN+rVV10": 1.99, "HSE06+rVV10": 1.76, "rev-vdW-DF2": 2.16, "RPBE": 2.41}, {"member": "Au", "r²SCAN+rVV10": 3.0, "HSE06+rVV10": 2.31, "rev-vdW-DF2": 3.19, "RPBE": 3.87}], "agreement": {"margin": 0.1, "all methods": {"on_each_member's_sign": {"agree": 17, "disagree": 1}, "on_each_pair's_order": {"agree": 127, "disagree": 15, "too_close_to_tell": 11}}, "HSE06+rVV10 against r²SCAN+rVV10": {"on_each_member's_sign": {"agree": 17, "disagree": 0, "too_close_to_tell": 1}, "on_each_pair's_order": {"agree": 133, "disagree": 7, "too_close_to_tell": 13}, "mean_difference": -0.227, "mean_absolute_difference_as_percent_of_the_mean_size": 11.4, "mean_absolute_difference_in_changes_between_members_as_percent_of_their_mean_size": 15.4}, "rev-vdW-DF2 against r²SCAN+rVV10": {"on_each_member's_sign": {"agree": 17, "disagree": 1}, "on_each_pair's_order": {"agree": 138, "disagree": 1, "too_close_to_tell": 14}, "mean_difference": -0.00889, "mean_absolute_difference_as_percent_of_the_mean_size": 8.0, "mean_absolute_difference_in_changes_between_members_as_percent_of_their_mean_size": 17.8}, "RPBE against r²SCAN+rVV10": {"on_each_member's_sign": {"agree": 18, "disagree": 0}, "on_each_pair's_order": {"agree": 136, "disagree": 2, "too_close_to_tell": 15}, "mean_difference": 0.217, "mean_absolute_difference_as_percent_of_the_mean_size": 12.4, "mean_absolute_difference_in_changes_between_members_as_percent_of_their_mean_size": 19.3}}}, {"quantity": "the atom's binding energy in the deepest minimum that was found at the opening with the sheet's atoms in their places, from the free atom (positive where it binds), in eV", "methods_and_checks": ["Plane-wave PAW DFT in our DFT code, on a neutral, free-standing sheet. r²SCAN+rVV10 (in TaS₂ and NbS₂, rev-vdW-DF2) relaxed the minima and paths, which the learned potential PET-MAD-S 1.6 proposed, and the other functionals are single points at its structures. The barriers are unchecked, as we found no measured one for a metal's passage through a known opening. Against related measurements, mostly on supported sheets or bulk crystals, r²SCAN+rVV10 missed two of our marks. Taking a top under the free atom's energy plus 0.3 eV as passable, it gave 4 of 5 reported outcomes (3 of them inferred with DFT's help), but not the only one that was blocked, Au at bilayer silica. For K on graphene it gave a binding 46% (0.46 eV) stronger, and a height just over 7% lower, than those on graphite, against marks of 25% and 7%. It met our marks on 6 bond lengths in graphene's holes (1.2% off on average; 4 are EXAFS fits of N-doped carbon powders) and on adatoms' sites and magnetism (5 of 6 right, but not Co's site). The search can miss a lower path or minimum. A second one, with other random starts and twice the effort, moved 5 of 58 random cases' barriers by over 0.1 eV: one down by 0.4 eV (53%), and four up by 8 to 14%. Another learned potential led DFT to a barrier over 0.1 eV lower in 2 of 27 (by 4 to 5%), and to such a deeper minimum in 1 of 28 (by 7% of its binding). Cells about twice as large moved 10 barriers by 0.05 eV on average (1.5% of their mean, but 45% of the smallest), and their binding energies by up to 7%, though the cases that depend most on the k-mesh weren't among them. In 4 cases VASP, on the same structures, differed by up to 0.02 eV in the barrier (at most 8%) and up to 0.13 eV in the binding energy (29% of that one)."], "members": [{"member": "Li", "r²SCAN+rVV10": 2.53, "HSE06+rVV10": 2.63, "rev-vdW-DF2": 2.31, "RPBE": 2.01}, {"member": "Na", "r²SCAN+rVV10": 2.13, "HSE06+rVV10": 2.18, "rev-vdW-DF2": 1.79, "RPBE": 1.48}, {"member": "Al", "r²SCAN+rVV10": 2.19, "HSE06+rVV10": 2.37, "rev-vdW-DF2": 2.08, "RPBE": 1.58}, {"member": "Ti", "note": "In its deepest minimum the guest has opened a bond of the sheet, and pushed one Mo 1.6 Å from its site. That minimum still counts, as each atom keeps at least half of its bonds. The finer k-mesh moved r²SCAN+rVV10's barrier from 1.06 to 0.89 eV, so it probably depends on the cell's size too. On that mesh the guest leaves a band partly filled, which at this coverage costs an energy that a lone atom wouldn't pay.", "r²SCAN+rVV10": 3.08, "HSE06+rVV10": 3.64, "rev-vdW-DF2": 3.4, "RPBE": 2.45}, {"member": "Cr", "r²SCAN+rVV10": 1.86, "HSE06+rVV10": 1.88, "rev-vdW-DF2": 1.78, "RPBE": 1.19}, {"member": "Ni", "r²SCAN+rVV10": 3.43, "HSE06+rVV10": 2.45, "rev-vdW-DF2": 3.58, "RPBE": 2.82}, {"member": "Cu", "r²SCAN+rVV10": 2.26, "HSE06+rVV10": 1.99, "rev-vdW-DF2": 1.71, "RPBE": 1.11}, {"member": "Mo", "note": "The finer k-mesh moved r²SCAN+rVV10's barrier from 0.31 to 0.25 eV, so it probably depends on the cell's size too. On that mesh the guest leaves a band partly filled, which at this coverage costs an energy that a lone atom wouldn't pay.", "r²SCAN+rVV10": 3.2, "HSE06+rVV10": 3.29, "rev-vdW-DF2": 3.89, "RPBE": 2.68}, {"member": "Ru", "r²SCAN+rVV10": 3.2, "HSE06+rVV10": 2.85, "rev-vdW-DF2": 3.7, "RPBE": 2.45}, {"member": "Rh", "r²SCAN+rVV10": 3.22, "HSE06+rVV10": 2.85, "rev-vdW-DF2": 3.56, "RPBE": 2.61}, {"member": "Pd", "r²SCAN+rVV10": 2.89, "HSE06+rVV10": 2.38, "rev-vdW-DF2": 2.57, "RPBE": 1.76}, {"member": "Ag", "r²SCAN+rVV10": 1.12, "HSE06+rVV10": 1.19, "rev-vdW-DF2": 0.73, "RPBE": 0.09}, {"member": "In", "r²SCAN+rVV10": 2.03, "HSE06+rVV10": 2.19, "rev-vdW-DF2": 1.87, "RPBE": 1.27}, {"member": "Ta", "r²SCAN+rVV10": 5.53, "HSE06+rVV10": 5.66, "rev-vdW-DF2": 5.38, "RPBE": 4.43}, {"member": "W", "r²SCAN+rVV10": 4.95, "HSE06+rVV10": 5.12, "rev-vdW-DF2": 5.35, "RPBE": 4.14}, {"member": "Ir", "r²SCAN+rVV10": 3.89, "HSE06+rVV10": 3.86, "rev-vdW-DF2": 4.06, "RPBE": 2.82}, {"member": "Pt", "r²SCAN+rVV10": 3.4, "HSE06+rVV10": 3.16, "rev-vdW-DF2": 3.36, "RPBE": 2.43}, {"member": "Au", "r²SCAN+rVV10": 1.07, "HSE06+rVV10": 0.83, "rev-vdW-DF2": 0.94, "RPBE": 0.39}], "agreement": {"margin": 0.1, "all methods": {"on_each_member's_sign": {"agree": 17, "disagree": 0, "too_close_to_tell": 1}, "on_each_pair's_order": {"agree": 122, "disagree": 18, "too_close_to_tell": 13}}, "HSE06+rVV10 against r²SCAN+rVV10": {"on_each_member's_sign": {"agree": 18, "disagree": 0}, "on_each_pair's_order": {"agree": 129, "disagree": 13, "too_close_to_tell": 11}, "mean_difference": -0.0811, "mean_absolute_difference_as_percent_of_the_mean_size": 8.7, "mean_absolute_difference_in_changes_between_members_as_percent_of_their_mean_size": 28.5}, "rev-vdW-DF2 against r²SCAN+rVV10": {"on_each_member's_sign": {"agree": 18, "disagree": 0}, "on_each_pair's_order": {"agree": 132, "disagree": 6, "too_close_to_tell": 15}, "mean_difference": 0.00444, "mean_absolute_difference_as_percent_of_the_mean_size": 9.7, "mean_absolute_difference_in_changes_between_members_as_percent_of_their_mean_size": 30.0}, "RPBE against r²SCAN+rVV10": {"on_each_member's_sign": {"agree": 17, "disagree": 0, "too_close_to_tell": 1}, "on_each_pair's_order": {"agree": 134, "disagree": 5, "too_close_to_tell": 14}, "mean_difference": -0.793, "mean_absolute_difference_as_percent_of_the_mean_size": 27.5, "mean_absolute_difference_in_changes_between_members_as_percent_of_their_mean_size": 19.2}}}]}